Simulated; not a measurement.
{"formula": "V3NiIr2", "space_group": "Cmmm", "property": "magnetic moments under pressure", "method": {"name": "r²SCAN, from cells of slightly less and more volume with the shape and atoms relaxed, at 0 K", "program": "dft", "known_error": "In our tests of r²SCAN on three strongly magnetic metals, the net moment's fall with pressure was within 12% of the measured one in two of them, but three times too small in YFe₂, and in 29 crystals whose d ln m/d ln V was 1 or more, another meta-GGA found no magnetic order in half, and typically differed by a factor of two in the rest."}, "notes": ["The values leave out spin–orbit coupling."], "caution": "The crystal's structure or ground state is in some doubt; see the notes after the results.", "structure": {"cell": {"a": 3.776, "b": 11.245, "c": 3.679}, "sites": [["V", "2a", 0, 0, 0], ["V", "4i", 0, 0.3373, 0], ["Ni", "2c", 0.5, 0, 0.5], ["Ir", "4j", 0, 0.1616, 0.5]], "relaxed_in": "r²SCAN", "starting_structure": "a calculated one from the Alexandria database"}, "values": {"log_moment_slope_with_log_volume": 10.1, "hydrostatic_bulk_modulus_GPa": 252}, "ground_state": {"method": "r²SCAN", "program": "dft", "energy_above_hull_meV_per_atom": 48, "magnetic_order": "antiferromagnetic"}, "notes_on_the_results": {"notes": ["With 2% less and more volume (steps of 0.02 in ln V), and the shape and atoms relaxed, in the same magnetic order, the pressure changes by +5.26 and −4.81 GPa, which is a bulk modulus of 252 GPa. Each 1% of volume changes a by 0.40%, b by 0.34% and c by 0.26%.", "The integral of the spin density's size, which is 0.26 μB per atom, changes by −22.37% when squeezed and by +18.12% when stretched, so d ln m/d ln V is 10.12.", "The remaining notes are on the crystal's structure and ground state.", "DFT often gives a metal weak moments that the real one lacks, so this one's may not be real."]}, "run_times": {"this_property": ["r²SCAN relaxation in a fixed cell, 7 runs (6 atoms, 1,200 k-points, spin-polarised): from 24 s (1 step) to 44 s (3 steps) on 16 vCPUs (AMD EPYC), summing to 4.2 min."]}}